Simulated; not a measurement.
{"material": "amorphous SiO₂/largely crystalline HfO₂ with an oxide layer of 50% Nb and 50% Tb", "family": "dipole layers between amorphous silica and largely crystalline hafnia", "design": {"dopant": "Nb", "codopant": "Tb", "share": 50}, "added_cations_1e14_per_cm2": {"Nb": 3.63, "Tb": 3.63}, "method": "Learned potentials made this structure. NEP89 quenched the two films, and PET-MAD relaxed them, and then, with every mass set to 25 u, melted the middle of the stack at 5000 K, held it at 3200 K for 4.5 ps, cooled it to 1400 K in 9 ps and then to 100 K, and relaxed it. r²SCAN in our DFT code at 500 eV (PAW, Γ point, dipole correction) then relaxed it for up to 12 steps, towards 0.12 eV/Å. Atoms tagged 0 stayed where the potentials put them, and those tagged 2 moved as one body. The undoped stacks' and crystalline oxides' values were calculated beforehand in our DFT code, with the same PAW files. A threshold shift is the vacuum step of a blank, which is the same stack with a layer of HfO₂, less this stack's. The learned potential is poor for open 4f shells, so it melted Y in place of Tb, and only the DFT relaxation tells the two apart. There Tb is trivalent, with its 4f electrons held in the core, so their levels are left out of the gap.", "check_against_measurements": "This method missed its check: for six elements, differences between mean shifts were 0.32 V off, where 0.25 was allowed and predicting no change gives 0.44. That supports a large change's direction, and not its size. The other quantities are unchecked. No measured shift was compared for Nb. No measured shift was compared for Tb.", "limits": "There is no silicon channel, gate metal or fixed charge, and the layer was put at the interface by hand. The potentials have no explicit long-range electrostatics. PET-MAD's energies favour large dipoles more than r²SCAN's do, so it probably exaggerates differences between layers. The slab's free faces can set its gap. The melt's height is fixed by an assumed volume for each oxide, which the added thickness mostly repeats.", "note": "This is one small glass. Its step scatters from glass to glass by 0.6 to 1.2 V, depending on the layer, so only the mean of many is a prediction. A state's shares are as our DFT code divides it among the atoms, and another division would give other shares.", "caution": "Some of these results are doubtful; see the notes after them.", "zero_of_the_shifts": "The blank only adds HfO₂ to HfO₂, which should shift nothing, yet its vacuum step lies 0.26 ± 0.05 V from that of the stack with no layer, for an unknown cause. So the zero of these shifts is unsure by about that much, and those from the blank were mostly more negative than the measured ones. This layer's mean shift is negative from the blank and positive from the stack with no layer, so the calculation doesn't show which way it moves a threshold.", "threshold_shift_of_all_cells_V": {"mean": -0.138, "standard_error": 0.072, "cells": 128, "mean_from_the_stack_with_no_layer": 0.127}, "r2SCAN": {"vacuum_step_hafnia_less_silica_eV": 0.006, "slab_gap_eV": 2.46, "highest_filled_state_shares": {"O": 0.96, "Si": 0.0, "Hf": 0.04, "Tb": 0.0, "Nb": 0.0}, "lowest_empty_state_shares": {"O": 0.32, "Si": 0.04, "Hf": 0.0, "Tb": 0.0, "Nb": 0.64}, "threshold_shift_V": -1.633, "largest_force_left_eV_per_angstrom": 0.094, "dopants": {"Nb": {"effective_coordination_number": 4.03, "oxygen_bond_angstrom": 1.866, "share_of_its_oxygens_on_Si": 0.29, "share_of_its_oxygens_on_Hf": 0.47}, "Tb": {"effective_coordination_number": 5.43, "oxygen_bond_angstrom": 2.284, "share_of_its_oxygens_on_Si": 0.25, "share_of_its_oxygens_on_Hf": 0.6}}, "Si_O_Si_bridges": 43, "oxygens_on_one_Si": 10, "O_O_bonds": 0}, "structure_from_the_learned_potentials": {"cell_angstrom": [10.5, 10.5, 30.0], "elements": "O O O Si O Si Si Si O O O O O O Si O Si Si O O O O O O Si O Si O O Si Si Si O Si O O O Si Si O O O O O O O O Si O O O Si O Si O O O O O O Si O Si O Si O Si O Si O Si O O O O O O O Hf O O O O O O Hf Hf Hf O Hf O Hf O O Hf O O O O O O O O O O Hf O O Hf O O O O Hf O Hf Hf O O O O Hf O Hf O O Hf O O O Hf Hf O O Hf Hf Hf Hf O Hf Hf O O Hf O O Tb O O O O Nb O Nb O O O O Nb O O O Tb Tb O Tb Nb O", "tags": "101000111111111001111000110001010101111100111011101011100000001001110000112112112122122211111222121211211222112211112222212112211111212222212221111111111111111111111111", "positions_angstrom": [[4.469, 6.108, 10.744], [4.009, 0.845, 5.95], [5.6, 9.718, 10.007], [4.506, 9.771, 6.065], [3.148, 3.468, 6.418], [2.521, 4.906, 7.014], [3.545, 5.036, 9.959], [8.265, 3.082, 9.136], [6.482, 9.622, 14.727], [10.006, 5.23, 11.03], [5.258, 1.62, 14.547], [10.442, 10.38, 11.767], [2.051, 5.073, 10.524], [8.575, 6.98, 12.549], [4.854, 2.902, 13.534], [4.399, 2.02, 8.31], [7.486, 9.611, 6.257], [5.341, 2.727, 9.374], [2.329, 0.485, 11.47], [2.794, 9.476, 16.807], [7.865, 0.183, 10.858], [7.993, 0.663, 6.116], [10.472, 0.589, 6.5], [8.596, 8.468, 5.842], [5.331, 0.055, 14.024], [7.288, 5.826, 10.605], [9.773, 7.464, 6.398], [3.448, 8.718, 5.354], [9.188, 4.302, 8.528], [6.264, 0.281, 10.977], [3.411, 1.947, 7.013], [8.552, 5.612, 11.679], [0.634, 7.739, 5.509], [2.093, 1.822, 12.434], [2.069, 1.305, 7.671], [5.774, 0.016, 12.477], [1.728, 8.82, 12.959], [8.992, 9.726, 11.468], [0.915, 4.561, 11.525], [6.163, 3.156, 12.635], [2.666, 6.396, 6.306], [0.243, 10.16, 8.896], [9.194, 8.554, 10.34], [4.399, 3.71, 10.212], [3.56, 2.512, 12.652], [9.349, 5.873, 6.326], [6.107, 7.784, 11.769], [1.431, 9.609, 11.607], [1.276, 8.5, 10.373], [8.902, 1.745, 8.394], [6.697, 3.319, 8.691], [9.834, 4.478, 7.039], [1.244, 5.265, 12.955], [7.794, 2.997, 12.372], [8.241, 2.973, 10.756], [1.863, 9.152, 7.194], [10.144, 7.732, 7.975], [6.03, 9.548, 5.484], [9.42, 3.087, 6.234], [0.948, 4.583, 7.188], [9.185, 1.55, 6.794], [3.348, 5.159, 8.372], [5.925, 6.751, 10.48], [7.209, 9.273, 7.82], [2.166, 7.961, 6.08], [5.806, 1.699, 10.493], [10.484, 8.622, 9.327], [8.292, 4.485, 12.797], [1.078, 0.036, 7.556], [4.611, 9.432, 7.663], [5.838, 8.989, 8.618], [5.655, 7.423, 9.006], [8.977, 3.367, 18.201], [2.91, 6.939, 15.072], [1.7, 4.336, 24.593], [10.094, 1.64, 16.119], [0.393, 7.883, 21.007], [4.139, 0.827, 24.643], [1.291, 2.518, 16.788], [1.247, 3.712, 18.413], [1.736, 2.59, 22.637], [8.476, 5.154, 19.947], [1.699, 0.836, 24.59], [6.952, 7.831, 24.594], [3.21, 1.271, 19.839], [5.577, 4.33, 23.12], [0.329, 4.333, 23.118], [8.245, 6.079, 24.218], [0.372, 0.843, 20.988], [4.817, 2.43, 20.461], [8.264, 8.174, 20.396], [4.362, 5.047, 19.273], [6.501, 4.223, 16.373], [4.142, 4.329, 24.644], [5.577, 0.828, 23.121], [9.39, 0.832, 24.646], [5.733, 7.866, 20.99], [1.738, 9.581, 22.636], [3.918, 9.907, 14.272], [9.393, 4.331, 24.644], [6.174, 5.991, 18.873], [0.864, 6.622, 18.44], [9.708, 2.584, 22.828], [0.487, 9.233, 18.767], [0.397, 4.177, 20.807], [8.243, 9.579, 24.219], [9.713, 9.584, 22.83], [4.46, 2.579, 22.83], [9.904, 9.671, 20.428], [4.478, 3.957, 14.701], [6.987, 6.082, 22.635], [9.711, 6.082, 22.824], [5.576, 7.906, 16.626], [2.41, 10.495, 18.412], [8.955, 6.046, 17.512], [5.05, 2.736, 16.653], [8.242, 2.581, 24.221], [4.462, 9.578, 22.828], [6.988, 9.576, 22.637], [6.952, 4.333, 24.591], [1.701, 7.83, 24.587], [2.297, 8.982, 14.926], [1.738, 6.078, 22.632], [7.181, 6.438, 20.638], [5.519, 3.003, 18.673], [4.462, 6.079, 22.828], [0.326, 0.835, 23.12], [5.718, 0.762, 21.029], [5.597, 4.389, 20.933], [4.063, 4.704, 17.333], [6.662, 9.584, 20.438], [1.509, 2.526, 20.248], [9.393, 7.829, 24.64], [8.343, 0.176, 19.683], [0.329, 7.83, 23.116], [5.58, 7.828, 23.121], [2.993, 6.078, 24.216], [2.992, 2.58, 24.219], [4.142, 7.828, 24.644], [7.559, 4.78, 17.938], [2.993, 9.578, 24.218], [6.985, 2.579, 22.638], [6.949, 0.83, 24.591], [10.282, 4.927, 19.036], [3.168, 6.404, 20.024], [0.865, 1.314, 18.465], [9.957, 0.568, 14.174], [0.042, 6.702, 15.247], [8.47, 1.845, 13.215], [3.209, 3.69, 20.295], [1.394, 4.193, 15.681], [7.161, 8.006, 13.295], [6.638, 6.79, 14.479], [6.377, 9.508, 16.902], [1.098, 2.952, 11.711], [1.435, 1.377, 13.837], [6.455, 1.117, 16.856], [5.782, 9.679, 18.659], [1.435, 5.74, 14.729], [8.227, 9.374, 17.071], [3.178, 1.807, 16.942], [2.934, 9.033, 19.669], [4.983, 5.943, 15.735], [10.029, 7.984, 17.002], [0.382, 9.377, 15.443], [8.649, 1.278, 17.736], [1.817, 7.602, 19.801], [8.549, 9.424, 13.023]]}, "structure_after_r2SCAN": {"cell_angstrom": [10.5, 10.5, 30.0], "elements": "O O O Si O Si Si Si O O O O O O Si O Si Si O O O O O O Si O Si O O Si Si Si O Si O O O Si Si O O O O O O O O Si O O O Si O Si O O O O O O Si O Si O Si O Si O Si O Si O O O O O O O Hf O O O O O O Hf Hf Hf O Hf O Hf O O Hf O O O O O O O O O O Hf O O Hf O O O O Hf O Hf Hf O O O O Hf O Hf O O Hf O O O Hf Hf O O Hf Hf Hf Hf O Hf Hf O O Hf O O Tb O O O O Nb O Nb O O O O Nb O O O Tb Tb O Tb Nb O", "tags": "101000111111111001111000110001010101111100111011101011100000001001110000112112112122122211111222121211211222112211112222212112211111212222212221111111111111111111111111", "positions_angstrom": [[4.448, 6.116, 10.735], [4.009, 0.845, 5.95], [5.592, 9.72, 9.997], [4.506, 9.771, 6.065], [3.148, 3.468, 6.418], [2.521, 4.906, 7.014], [3.537, 5.024, 9.961], [8.266, 3.077, 9.144], [6.423, 9.51, 14.709], [9.99, 5.165, 11.046], [5.217, 1.516, 14.552], [10.428, 10.3, 11.784], [2.047, 5.038, 10.533], [8.566, 6.941, 12.536], [4.827, 2.802, 13.54], [4.399, 2.02, 8.31], [7.486, 9.611, 6.257], [5.349, 2.717, 9.375], [2.312, 0.408, 11.463], [2.833, 9.334, 16.821], [7.852, 0.156, 10.878], [7.993, 0.663, 6.116], [10.472, 0.589, 6.5], [8.596, 8.468, 5.842], [5.283, -0.042, 14.014], [7.269, 5.785, 10.598], [9.773, 7.464, 6.398], [3.448, 8.718, 5.354], [9.188, 4.302, 8.528], [6.251, 0.265, 10.988], [3.411, 1.947, 7.013], [8.533, 5.567, 11.681], [0.634, 7.739, 5.509], [2.073, 1.757, 12.403], [2.069, 1.305, 7.671], [5.726, -0.02, 12.468], [1.716, 8.739, 12.969], [8.965, 9.678, 11.482], [0.905, 4.487, 11.514], [6.149, 3.066, 12.66], [2.666, 6.396, 6.306], [0.243, 10.16, 8.896], [9.171, 8.537, 10.322], [4.423, 3.717, 10.209], [3.552, 2.422, 12.626], [9.349, 5.873, 6.326], [6.11, 7.772, 11.742], [1.419, 9.538, 11.627], [1.258, 8.46, 10.365], [8.902, 1.745, 8.394], [6.702, 3.307, 8.685], [9.834, 4.478, 7.039], [1.221, 5.119, 12.974], [7.78, 2.954, 12.386], [8.231, 2.956, 10.76], [1.863, 9.152, 7.194], [10.144, 7.732, 7.975], [6.03, 9.548, 5.484], [9.42, 3.087, 6.234], [0.948, 4.583, 7.188], [9.185, 1.55, 6.794], [3.348, 5.159, 8.372], [5.918, 6.731, 10.471], [7.209, 9.273, 7.82], [2.166, 7.961, 6.08], [5.81, 1.682, 10.485], [10.472, 8.62, 9.33], [8.243, 4.453, 12.804], [1.078, 0.036, 7.556], [4.611, 9.432, 7.663], [5.838, 8.989, 8.618], [5.655, 7.423, 9.006], [8.974, 3.246, 18.21], [2.872, 6.792, 15.092], [1.72, 4.207, 24.624], [10.06, 1.515, 16.147], [0.399, 7.743, 21.037], [4.159, 0.698, 24.674], [1.258, 2.379, 16.824], [1.235, 3.564, 18.446], [1.755, 2.46, 22.667], [8.462, 5.029, 19.94], [1.719, 0.707, 24.62], [6.972, 7.701, 24.624], [3.231, 1.156, 19.836], [5.596, 4.201, 23.15], [0.348, 4.203, 23.148], [8.265, 5.95, 24.248], [0.384, 0.706, 21.009], [4.839, 2.303, 20.501], [8.262, 8.013, 20.42], [4.347, 4.898, 19.294], [6.478, 4.085, 16.387], [4.162, 4.2, 24.674], [5.596, 0.699, 23.152], [9.409, 0.703, 24.676], [5.732, 7.728, 21.017], [1.757, 9.451, 22.666], [3.869, 9.809, 14.25], [9.412, 4.202, 24.674], [6.15, 5.848, 18.871], [0.838, 6.494, 18.47], [9.728, 2.454, 22.858], [0.507, 9.098, 18.812], [0.391, 4.036, 20.829], [8.263, 9.45, 24.25], [9.733, 9.455, 22.86], [4.48, 2.45, 22.861], [9.908, 9.531, 20.475], [4.426, 3.853, 14.696], [7.006, 5.952, 22.665], [9.731, 5.952, 22.855], [5.578, 7.768, 16.608], [2.428, 10.367, 18.432], [8.94, 5.93, 17.506], [5.015, 2.613, 16.688], [8.262, 2.452, 24.251], [4.481, 9.449, 22.858], [7.008, 9.446, 22.667], [6.971, 4.204, 24.621], [1.721, 7.7, 24.618], [2.296, 8.827, 14.953], [1.757, 5.948, 22.662], [7.144, 6.275, 20.664], [5.514, 2.86, 18.695], [4.482, 5.949, 22.858], [0.345, 0.705, 23.151], [5.726, 0.623, 21.047], [5.616, 4.28, 20.948], [4.035, 4.539, 17.355], [6.668, 9.436, 20.476], [1.515, 2.39, 20.287], [9.413, 7.7, 24.671], [8.352, 0.02, 19.716], [0.348, 7.701, 23.146], [5.6, 7.699, 23.151], [3.012, 5.949, 24.246], [3.011, 2.451, 24.249], [4.161, 7.699, 24.675], [7.556, 4.664, 17.942], [3.013, 9.448, 24.248], [7.005, 2.45, 22.668], [6.968, 0.7, 24.621], [10.278, 4.784, 19.071], [3.151, 6.27, 19.988], [0.866, 1.159, 18.478], [9.948, 0.477, 14.199], [0.018, 6.576, 15.267], [8.476, 1.806, 13.214], [3.216, 3.555, 20.341], [1.355, 4.074, 15.741], [7.126, 7.93, 13.3], [6.573, 6.654, 14.396], [6.347, 9.381, 16.914], [1.106, 2.873, 11.628], [1.389, 1.348, 13.802], [6.392, 0.972, 16.875], [5.805, 9.51, 18.68], [1.394, 5.594, 14.754], [8.206, 9.266, 17.036], [3.153, 1.677, 16.945], [2.938, 8.912, 19.692], [4.962, 5.799, 15.76], [10.012, 7.874, 17.047], [0.405, 9.265, 15.456], [8.599, 1.151, 17.765], [1.809, 7.487, 19.815], [8.509, 9.367, 13.026]]}, "notes_on_the_results": {"known_limit": "Where our DFT code holds a lanthanide's 4f shell in the core, it uses pslibrary's PAW files with an added f projector. That projector was set by agreement with VASP, so a repeat in VASP isn't wholly independent. "}, "run_times": ["melt and quench of 2 cells with the learned potential PET-MAD, 64 runs (168 atoms): 2,110 to 5,756 s each on 4 vCPUs (AMD EPYC, Intel Xeon).", "r²SCAN relaxation in our DFT code, 128 runs (168 atoms): 141 to 1,227 s each on 16 vCPUs (AMD EPYC, Intel Xeon).", "HSE06 single point in our DFT code, 4 runs (168 atoms): 643 to 1,823 s each on 16 vCPUs (AMD EPYC, Intel Xeon)."]}